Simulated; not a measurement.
{"material": "I4/m Ti₅Se₄(100) on Fd-3m HfMo₂(111)", "family": "joints between two conductors", "design": {"substrate": "HfMo2", "film": "Ti5Se4", "fit": 1}, "method": "One abrupt interface between two stoichiometric slabs in vacuum, at 0 K, with the film strained to the substrate. Indices are on the axes of each space group's standard setting. Each crystal was relaxed beforehand in r²SCAN+rVV10 in VASP. The learned potential PET-MAD ranked its faces and endings, and with D3 chose the arrangement, and but for magnetic metals and some other magnets set the film's thinning and inner displacements and each slab's far face, which DFT holds as they are. r²SCAN+rVV10 in our DFT code (PAW, 480 eV, dipole correction) relaxed up to 6 Å on each side of the interface, and the same atoms of each slab alone, for up to three pairs of endings. The values are those of the pair with the highest work of separation less the cost of its two cuts, which is the potential's less what the bare slabs gain in DFT.", "check_against_measurements": {"summary": "The works were compared with published values for 30 pairs. The 6 pairs of solid elements, whose values rest on estimated surface energies, were 0.27 J/m² off (root mean square), but the 24 of a metal on a carbide, nitride or boride, mostly measured as liquid drops and then raised by 28% (the median by which the solid metals' calculated surface energies exceed their liquids' measured surface tensions), were 1.3 J/m² too high on average, and their differences hardly beat predicting none (1.15 against 1.26 J/m²). The work functions of 41 faces, nearly all of elements, were 0.31 eV off, and 0.11 eV too low on average. Works between other compounds, and the distance, are unchecked. About a fifth of the library was added after this comparison: most of its magnets, ordered alloys and semimetals, every crystal of over 24 atoms, and those with Pr, Nd or a noble gas.", "properties": {"work of separation": {"bar": "missed, with an error in a change of 1.18 J/m², against a bar of 0.45 and 1.44 for predicting no change", "least_change_taken_as_resolved": "1.45 J/m²"}, "contact potential": {"bar": "missed, with an error in a change of 0.41 eV, against a bar of 0.30 and 0.82 for predicting no change", "least_change_taken_as_resolved": "0.45 eV"}}}, "warnings": ["Nothing tests how far the two crystals would react in time, or whether this interface could be grown. Other faces, endings or oxygen contents can give very different values."], "caution": "Some of these results are doubtful; see the notes after them.", "substrate": {"formula": "HfMo2", "space_group": "Fd-3m", "lattice_lengths_A": [7.535, 7.535, 7.535], "face": "(111)", "cells_in_the_ending": 1, "outer_planes_before_relaxing": "Hf, Mo at 0.5 Å, Hf at 1.1 Å, Mo₃ at 2.7 Å", "on_the_relaxed_bare_face": "each element's outermost atom lies at a depth of 0.0 Å for Hf and 0.5 Å for Mo", "bare_work_function_eV": 3.71}, "film": {"formula": "Ti5Se4", "space_group": "I4/m", "lattice_lengths_A": [9.658, 9.658, 3.485], "face": "(100)", "cells_in_the_ending": 1, "outer_planes_before_relaxing": "Se, Ti at 0.8 Å, Ti at 1.4 Å, Se at 2.1 Å", "on_the_relaxed_bare_face": "each element's outermost atom lies at a depth of 0.0 Å for Se and 0.9 Å for Ti", "note": "The lattice lengths are the unstrained crystal's, and the bare levels the strained film's.", "bare_work_function_eV": 3.54}, "fit": "3 cells of Ti₅Se₄(100) on 4 of HfMo₂(111), with [010] along [1-21], in 98.3 Å² and 153 atoms; the film is strained by +1.9% and −4.4% in the plane and +2.0% along its normal", "values": {"work_of_separation_J_per_m2": 2.35, "shortest_distance_across_A": 2.46, "contact_potential_eV": -0.17}, "standard_errors": {}, "definitions": {"work_of_separation_J_per_m2": "The energy to part the interface into two relaxed slabs, with the film still strained.", "shortest_distance_across_A": "The shortest distance between an atom of the substrate and one of the film.", "contact_potential_eV": "The film's work function less the substrate's, on the bare faces that join."}, "search": ["the learned potential PET-MAD, with D3's dispersion, relaxed 48 placings of 3 pairs of endings, and has a work of separation of 2.41 J/m² for this one", "HfMo₂ ends, before relaxing and in one cell of its face, in Hf, Mo at 0.5 Å, Hf at 1.1 Å, Mo₃ at 2.7 Å", "Ti₅Se₄ ends, before relaxing and in one cell of its face, in Se, Ti at 0.8 Å, Ti at 1.4 Å, Se at 2.1 Å"], "other_endings": ["in the same DFT with HfMo₂ ending in Mo₃, Hf at 1.6 Å, Mo at 2.2 Å, Hf at 2.7 Å, which ranks 0.26 J/m² behind: contact potential −1.21 eV and work of separation 2.02 J/m², with a bare work function of 4.75 eV for HfMo₂ and Se–Mo nearest across (its joined cell's furthest atom, of Mo, moved 0.41 Å)", "in the same DFT with HfMo₂ ending in Hf, Mo₃ at 1.6 Å, which ranks 0.67 J/m² behind: contact potential +0.49 eV and work of separation 1.85 J/m², with a bare work function of 3.05 eV for HfMo₂ and Se–Mo nearest across (its joined cell's furthest atom, of Hf, moved 3.69 Å; less sure, for a rearranged joined cell)"], "bonding": "shortest distance across 2.46 Å (Se–Mo, the film's atom first); contacts within 1.17 times their covalent radii and 0.7 Å of both atoms' shortest: Se–Mo 3.1 per nm² at 2.46–2.60 Å, Ti–Mo 5.1 per nm² at 2.48–3.10 Å, Se–Hf 7.1 per nm² at 2.65–3.18 Å, Ti–Hf 12.2 per nm² at 2.89–3.54 Å", "structure": {"cell_A": [[0.0, 9.229, 0.0], [-10.656, 0.0, 0.0], [0.0, 0.0, 40.32]], "symbols": "Mo Mo Mo Hf Mo Hf Mo Mo Mo Hf Mo Hf Mo Mo Mo Hf Mo Hf Mo Mo Mo Hf Mo Hf Mo Mo Mo Hf Mo Hf Mo Mo Mo Hf Mo Hf Mo Mo Mo Hf Mo Hf Mo Mo Mo Hf Mo Hf Mo Mo Mo Hf Mo Hf Mo Mo Mo Hf Mo Hf Mo Mo Mo Hf Mo Hf Mo Mo Mo Hf Mo Hf Se Ti Ti Se Ti Se Ti Ti Se Se Ti Ti Se Ti Se Ti Ti Se Se Ti Ti Se Ti Se Ti Ti Se Se Ti Ti Se Ti Se Ti Ti Se Se Ti Ti Se Ti Se Ti Ti Se Se Ti Ti Se Ti Se Ti Ti Se Se Ti Ti Se Ti Se Ti Ti Se Se Ti Ti Se Ti Se Ti Ti Se Se Ti Ti Se Ti Se Ti Ti Se", "substrate_atoms": 72, "positions_from_the_learned_potential_A": [[-1.28, 0.74, 6.6], [-4.04, 0.74, 6.6], [-2.67, 3.13, 6.61], [-5.33, 3.08, 8.07], [-2.66, 1.54, 8.65], [-5.33, 0.0, 9.19], [-4.0, 2.31, 10.79], [-6.66, 2.31, 10.79], [-2.67, 9.22, 10.79], [-5.33, 0.0, 12.41], [-5.34, 3.07, 12.94], [-2.65, 1.53, 13.49], [-6.7, 3.83, 15.08], [-3.99, 3.83, 15.04], [-5.34, 1.51, 15.08], [-2.69, 1.49, 16.75], [-7.87, 4.61, 17.22], [-5.41, 3.04, 17.56], [-3.95, 5.35, 6.6], [-6.7, 5.35, 6.6], [-5.33, 7.74, 6.61], [-7.99, 7.69, 8.07], [-5.33, 6.15, 8.65], [-7.99, 4.61, 9.19], [-6.66, 6.92, 10.79], [-9.32, 6.92, 10.79], [-5.33, 4.61, 10.79], [-7.99, 4.61, 12.41], [-8.0, 7.7, 12.94], [-5.32, 6.15, 13.44], [-9.37, 8.48, 15.17], [-6.68, 8.46, 15.08], [-8.01, 6.17, 15.06], [-5.3, 6.15, 16.54], [-0.07, 0.01, 17.6], [-7.92, 7.62, 17.61], [-6.61, 0.74, 6.6], [-9.37, 0.74, 6.6], [-8.0, 3.13, 6.61], [-0.0, 3.08, 8.07], [-7.99, 1.54, 8.65], [-0.0, 0.0, 9.19], [-9.32, 2.31, 10.79], [-1.33, 2.31, 10.79], [-7.99, 9.22, 10.79], [-0.0, 0.0, 12.41], [-0.01, 3.07, 12.94], [-8.02, 1.54, 13.48], [-1.33, 3.84, 15.11], [-9.37, 3.83, 15.11], [-0.02, 1.52, 15.19], [-8.09, 1.51, 16.69], [-2.75, 4.73, 17.17], [-0.05, 3.12, 17.8], [-9.28, 5.35, 6.6], [-1.38, 5.35, 6.6], [-0.0, 7.74, 6.61], [-2.66, 7.69, 8.07], [-0.0, 6.15, 8.65], [-2.67, 4.61, 9.19], [-1.33, 6.92, 10.79], [-3.99, 6.92, 10.79], [-0.0, 4.61, 10.79], [-2.66, 4.61, 12.41], [-2.65, 7.7, 12.98], [-0.01, 6.16, 13.49], [-3.95, 8.46, 15.11], [-1.28, 8.49, 15.25], [-2.63, 6.19, 15.09], [-10.64, 6.14, 16.76], [-5.19, 9.12, 17.21], [-2.76, 7.67, 17.86], [-6.74, 4.35, 33.72], [-8.52, 2.7, 32.81], [-4.97, 5.47, 32.2], [-6.74, 1.16, 31.69], [-6.74, 3.78, 31.08], [-6.74, 6.42, 30.56], [-8.52, 1.93, 29.9], [-4.97, 5.01, 29.25], [-8.52, 8.9, 28.79], [-6.74, 3.21, 28.51], [-6.74, 7.13, 28.05], [-6.74, 0.93, 27.41], [-8.52, 5.75, 26.75], [-8.52, 8.36, 26.19], [-8.52, 1.74, 25.64], [-6.74, 6.56, 24.97], [-6.73, 0.36, 24.36], [-6.73, 4.28, 23.81], [-8.51, 7.82, 23.59], [-8.54, 2.51, 23.12], [-4.97, 5.58, 22.47], [-6.67, 1.24, 21.95], [-6.69, 3.71, 21.05], [-6.79, 6.31, 20.64], [-9.32, 0.72, 19.53], [-4.75, 5.19, 19.37], [-6.8, 0.36, 19.0], [-10.29, 4.35, 33.72], [-1.42, 2.7, 32.81], [-8.52, 5.47, 32.2], [-10.3, 1.16, 31.69], [-10.3, 3.78, 31.08], [-10.3, 6.42, 30.56], [-1.42, 1.93, 29.9], [-8.52, 5.01, 29.25], [-1.41, 8.9, 28.79], [-10.3, 3.21, 28.51], [-10.29, 7.13, 28.05], [-10.29, 0.93, 27.41], [-1.41, 5.75, 26.75], [-1.41, 8.36, 26.19], [-1.41, 1.74, 25.64], [-10.29, 6.56, 24.97], [-10.29, 0.35, 24.34], [-10.29, 4.27, 23.82], [-1.42, 7.83, 23.64], [-1.42, 2.5, 23.13], [-8.5, 5.54, 22.46], [-10.33, 1.11, 21.85], [-10.3, 3.68, 21.1], [-10.43, 6.47, 20.99], [-1.44, 1.28, 19.88], [-8.94, 5.48, 19.37], [-8.39, 3.06, 19.26], [-3.19, 4.35, 33.72], [-4.97, 2.7, 32.81], [-1.41, 5.47, 32.2], [-3.19, 1.16, 31.69], [-3.19, 3.78, 31.08], [-3.19, 6.42, 30.56], [-4.97, 1.93, 29.9], [-1.41, 5.01, 29.25], [-4.97, 8.9, 28.79], [-3.19, 3.21, 28.51], [-3.19, 7.13, 28.05], [-3.19, 0.93, 27.41], [-4.96, 5.75, 26.75], [-4.96, 8.36, 26.19], [-4.96, 1.74, 25.64], [-3.19, 6.56, 24.97], [-3.19, 0.35, 24.37], [-3.22, 4.28, 23.91], [-4.97, 7.83, 23.61], [-4.87, 2.52, 23.16], [-1.47, 5.55, 22.57], [-3.14, 1.06, 21.89], [-3.17, 3.75, 21.36], [-3.17, 6.55, 20.8], [-4.79, 1.6, 20.07], [-1.45, 5.2, 19.47], [-2.99, 3.07, 18.96]], "relaxed_positions_A": [[-1.28, 0.74, 6.6], [-4.04, 0.74, 6.6], [-2.67, 3.13, 6.61], [-5.33, 3.08, 8.07], [-2.66, 1.54, 8.65], [-5.33, 0.0, 9.19], [-4.0, 2.31, 10.79], [-6.66, 2.31, 10.79], [-2.67, 9.22, 10.79], [-5.33, 0.0, 12.41], [-5.33, 3.07, 12.94], [-2.65, 1.52, 13.53], [-6.68, 3.83, 15.09], [-3.99, 3.81, 15.07], [-5.32, 1.51, 15.11], [-2.68, 1.47, 16.8], [-7.87, 4.61, 17.28], [-5.41, 3.04, 17.58], [-3.95, 5.35, 6.6], [-6.7, 5.35, 6.6], [-5.33, 7.74, 6.61], [-7.99, 7.69, 8.07], [-5.33, 6.15, 8.65], [-7.99, 4.61, 9.19], [-6.66, 6.92, 10.79], [-9.32, 6.92, 10.79], [-5.33, 4.61, 10.79], [-7.99, 4.61, 12.41], [-8.0, 7.7, 12.95], [-5.32, 6.16, 13.47], [-9.34, 8.47, 15.17], [-6.65, 8.46, 15.1], [-7.99, 6.15, 15.09], [-5.29, 6.14, 16.59], [-0.05, 0.02, 17.57], [-7.91, 7.63, 17.64], [-6.61, 0.74, 6.6], [-9.37, 0.74, 6.6], [-8.0, 3.13, 6.61], [-0.0, 3.08, 8.07], [-7.99, 1.54, 8.65], [-0.0, 0.0, 9.19], [-9.32, 2.31, 10.79], [-1.33, 2.31, 10.79], [-7.99, 9.22, 10.79], [0.0, 0.0, 12.41], [-0.0, 3.07, 12.96], [-8.01, 1.53, 13.51], [-1.33, 3.82, 15.13], [-9.35, 3.83, 15.13], [-0.01, 1.52, 15.19], [-8.05, 1.5, 16.69], [-2.74, 4.72, 17.23], [-0.0, 3.11, 17.81], [-9.28, 5.35, 6.6], [-1.38, 5.35, 6.6], [-0.0, 7.74, 6.61], [-2.66, 7.69, 8.07], [-0.0, 6.15, 8.65], [-2.67, 4.61, 9.19], [-1.33, 6.92, 10.79], [-3.99, 6.92, 10.79], [-0.0, 4.61, 10.79], [-2.66, 4.61, 12.41], [-2.65, 7.69, 12.98], [0.0, 6.16, 13.52], [-3.94, 8.45, 15.14], [-1.29, 8.46, 15.24], [-2.63, 6.17, 15.1], [-10.64, 6.13, 16.8], [-5.16, 9.08, 17.29], [-2.72, 7.62, 17.91], [-6.75, 4.35, 33.83], [-8.53, 2.7, 32.91], [-4.97, 5.47, 32.3], [-6.75, 1.16, 31.79], [-6.75, 3.78, 31.18], [-6.75, 6.42, 30.66], [-8.53, 1.93, 30.0], [-4.97, 5.01, 29.35], [-8.52, 8.9, 28.89], [-6.75, 3.21, 28.61], [-6.75, 7.13, 28.15], [-6.75, 0.93, 27.51], [-8.52, 5.75, 26.85], [-8.52, 8.36, 26.3], [-8.52, 1.74, 25.74], [-6.75, 6.56, 25.08], [-6.74, 0.38, 24.44], [-6.73, 4.27, 23.89], [-8.51, 7.82, 23.7], [-8.55, 2.49, 23.22], [-4.99, 5.61, 22.56], [-6.68, 1.24, 22.04], [-6.71, 3.71, 21.1], [-6.79, 6.32, 20.71], [-9.37, 0.71, 19.55], [-4.8, 5.18, 19.42], [-6.83, 0.36, 19.05], [-10.3, 4.35, 33.83], [-1.42, 2.7, 32.91], [-8.53, 5.47, 32.3], [-10.3, 1.16, 31.79], [-10.3, 3.78, 31.18], [-10.3, 6.42, 30.66], [-1.42, 1.93, 30.0], [-8.53, 5.01, 29.35], [-1.42, 8.9, 28.89], [-10.3, 3.21, 28.61], [-10.3, 7.13, 28.15], [-10.3, 0.93, 27.51], [-1.42, 5.75, 26.85], [-1.42, 8.36, 26.3], [-1.42, 1.74, 25.74], [-10.3, 6.56, 25.08], [-10.3, 0.37, 24.42], [-10.28, 4.26, 23.9], [-1.43, 7.85, 23.74], [-1.43, 2.51, 23.21], [-8.49, 5.55, 22.55], [-10.33, 1.11, 21.92], [-10.3, 3.66, 21.14], [-10.45, 6.43, 21.09], [-1.42, 1.44, 19.97], [-8.97, 5.54, 19.42], [-8.4, 3.08, 19.32], [-3.2, 4.35, 33.83], [-4.97, 2.7, 32.91], [-1.42, 5.47, 32.3], [-3.2, 1.16, 31.79], [-3.2, 3.78, 31.18], [-3.2, 6.42, 30.66], [-4.98, 1.93, 30.0], [-1.42, 5.01, 29.35], [-4.97, 8.9, 28.89], [-3.2, 3.21, 28.61], [-3.19, 7.13, 28.15], [-3.19, 0.93, 27.51], [-4.97, 5.75, 26.85], [-4.97, 8.36, 26.3], [-4.97, 1.74, 25.74], [-3.19, 6.56, 25.08], [-3.19, 0.39, 24.44], [-3.23, 4.29, 24.02], [-4.97, 7.84, 23.7], [-4.87, 2.52, 23.25], [-1.48, 5.57, 22.7], [-3.15, 1.08, 21.94], [-3.18, 3.77, 21.44], [-3.16, 6.52, 20.86], [-4.87, 1.65, 20.16], [-1.43, 5.07, 19.57], [-3.08, 3.08, 19.03]], "largest_force_eV_per_A": 0.062}, "notes_on_the_results": {"warnings": ["The joined cell has rearranged, moving an atom of Se in Ti₅Se₄ by 2.9 Å, and another search could end elsewhere.", "The crystals have begun to react or mix, and the values include that. These atoms have lost at least half of their shortest bonds to their own crystal, and are bonded to the other: 1 Se of Ti₅Se₄ (from Ti to Mo)."]}, "run_times": ["structure search with the learned potential PET-MAD and D3 (153 atoms): 315 s on 16 vCPUs (AMD EPYC).", "r²SCAN+rVV10 relaxation of a slab in our DFT code, 7 runs (72 to 153 atoms): 55 to 2,354 s each on 16 vCPUs (AMD EPYC, Intel Xeon).", "r²SCAN+rVV10 single point of a slab in our DFT code, 3 runs (153 atoms): 367 to 598 s each on 60 vCPUs (AMD EPYC, Intel Xeon).", "r²SCAN+rVV10 single point of a slab in our DFT code, 4 runs (72 to 81 atoms): 47 to 298 s each on 16 vCPUs (AMD EPYC, Intel Xeon)."]}